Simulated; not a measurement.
{"formula": "Gd3MnI3", "space_group": "P2_1/m", "property": "surface energy and work function", "of": {"face": "(1 0 -1)", "termination": "I, with I at 0.20 Å and Gd at 2.02 Å beneath it as cut"}, "method": {"name": "r²SCAN+rVV10 on a slab", "program": "dft", "known_error": "In our r²SCAN tests on four faces of Fe and Ni, work functions were 0.25 to 1.0 eV too low, and Fe's mean surface energy matched measurement; other magnets' are untested."}, "notes": ["The slab was started in the crystal's magnetic order, and no other was tried at the face.", "The surface stress is rough: in our test on one face of a metal, it went from 0.8 to 1.9 N/m with the mesh and the thickness.", "The moments are sizes, for each element's outermost atoms, however deep those lie. Each is within a sphere whose radius is about 0.4 of its atom's shortest bond, so a change in that bond at the face changes the value by that alone.", "The cut isn't flat, but goes round some atoms.", "The cut breaks 9.8 Gd–I (3.36 to 3.41 Å) bonds per nm², for the two new faces together.", "The values leave out spin–orbit coupling.", "The remaining notes are on the crystal's structure and ground state.", "Without a U, r²SCAN+rVV10 can turn an insulating oxide or halide with moments into a metal.", "r²SCAN+rVV10 can give a metal moments that are too large, or that the real one lacks, and can choose the wrong order."], "caution": "Some of these results are doubtful; see the notes after them.", "structure": {"cell": {"a": 8.802, "b": 4.251, "c": 12.243, "beta": 95.32}, "sites": [["Gd", "2e", 0.0898, 0.25, 0.3198], ["Gd", "2e", 0.1648, 0.25, 0.857], ["Gd", "2e", 0.739, 0.25, 0.8949], ["Mn", "2e", 0.0293, 0.25, 0.0659], ["I", "2e", 0.1509, 0.25, 0.5993], ["I", "2e", 0.5578, 0.25, 0.1368], ["I", "2e", 0.6502, 0.25, 0.6341]], "relaxed_in": "r²SCAN+rVV10", "starting_structure": "a calculated one from the Open Quantum Materials Database", "slab": {"atoms": 28, "thickness_A": 14.9, "surface_cell": {"a": 4.25, "b": 14.4, "gamma": 90.0}}}, "values": {"surface_energy_J_per_m2": 0.28, "work_function_eV": 3.63, "tensile_surface_stress_averaged_over_directions_N_per_m": 0.0, "outer_atoms_move_out_from_slab_middle_A": {"I": -0.27}, "moment_within_spheres_of_topmost_atoms_μB": {"Gd": 7.4, "Mn": 3.43}, "their_moment_within_spheres_in_the_crystal_μB": {"Gd": 7.42, "Mn": 3.48}}, "ground_state": {"method": "r²SCAN+rVV10", "program": "dft", "energy_above_hull_meV_per_atom": 0, "magnetic_order": "antiferromagnetic", "kind_of_order_is_decided_in_this_method": false}, "notes_on_the_results": {"notes": ["The atoms of so soft a crystal can stay where the learned potential left them, with forces under the limit, so the outer atoms' moves are unsure.", "The slab is bare and stoichiometric. A learned potential (PET-OMat, with Tb for Gd) chose its cut and starting positions, from which r²SCAN+rVV10 relaxed it. A reconstruction may have been missed, and no other thickness was tried.", "The remaining notes are on the crystal's structure and ground state.", "The magnetic order is undecided, since the lowest states are too close to rank with confidence."]}, "run_times": {"this_property": ["The learned potential PET-OMat, first guess at the structure, which DFT may not use (28 atoms): 10 s on 4 vCPUs (Intel Xeon).", "The learned potential PET-OMat, screening and relaxations of candidate slabs, 3 runs (at most 96 atoms): from 62 s (1 face) to 6.6 min (12 faces) on 16 vCPUs (AMD EPYC), summing to 8.8 min.", "r²SCAN+rVV10 relaxation in a fixed cell, 3 runs (spin-polarised, cell with vacuum): from 63 s (28 atoms, 27 k-points, 4 steps) to 6.0 min (56 atoms, 18 k-points, 6 steps) on 16 vCPUs (Intel Xeon), summing to 13 min.", "r²SCAN+rVV10 single point, 6 runs (spin-polarised): from 2.4 min to 8.4 min (both of those: 28 atoms, 52 k-points, cell with vacuum) on 16 vCPUs (Intel Xeon), summing to 25 min.", "Together these used 12 vCPU-hours.", "These runs were for 3 cuts of its faces together."]}}